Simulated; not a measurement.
{"formula": "Ca4MgS5", "space_group": "Immm", "property": "infrared spectrum", "method": {"name": "r²SCAN, from the harmonic vibrations at Γ and the Born charges", "program": "dft", "known_error": "In our tests of r²SCAN on 200 measured infrared and Raman lines of 41 crystals, half of the frequencies were within 1.6% and nine in ten within 7%, soft ones worst, but no intensity was compared with a measurement."}, "notes": ["By symmetry, the optical modes are 4Ag + 4B2g + 4B3g, seen in Raman spectra alone; and 5B1u + 5B2u + 5B3u, seen in infrared spectra alone.", "Only a few kinds of bond are examined in naming a mode's motion, so it may also stretch others.", "The lines are at their harmonic, transverse frequencies. Stability away from Γ wasn't calculated. Intensities are areas, averaged over directions and for a mole of the formula as it's written. A relative one has the largest as 100, and is null where symmetry forbids the line. Brackets give the direction of the field that is absorbed. Only the main shares of the kinetic energy are given.", "The remaining notes are on the crystal's structure and ground state.", "The gap in r²SCAN is typically 20 to 30% too narrow, by our tests."], "caution": "Some of these results are doubtful; see the notes after them.", "values": {"infrared_active_lines": 15, "strongest_line_cm-1": 219, "its_intensity_km_per_mol": 1121, "total_intensity_km_per_mol": 4763, "highest_polar_longitudinal_frequency_cm-1": 367, "lines": [{"frequency_cm-1": 41, "symmetry": "B2u (∥ b)", "relative_intensity": 40, "raman_active": false, "kinetic_energy": "Mg 73%, S 27%", "motion": "stretches Mg–S"}, {"frequency_cm-1": 113, "symmetry": "B3g", "relative_intensity": null, "raman_active": true, "kinetic_energy": "Ca 66%, S 34%"}, {"frequency_cm-1": 124, "symmetry": "B2u (∥ b)", "relative_intensity": 2, "raman_active": false, "kinetic_energy": "S 55%, Ca 38%"}, {"frequency_cm-1": 125, "symmetry": "B2g", "relative_intensity": null, "raman_active": true, "kinetic_energy": "Ca 52%, S 48%"}, {"frequency_cm-1": 134, "symmetry": "B3u (∥ a)", "relative_intensity": 1, "raman_active": false, "kinetic_energy": "Mg 56%, Ca 23%, S 21%"}, {"frequency_cm-1": 142, "symmetry": "B3u (∥ a)", "relative_intensity": 0, "raman_active": false, "kinetic_energy": "Ca 65%, S 28%"}, {"frequency_cm-1": 148, "symmetry": "B2g", "relative_intensity": null, "raman_active": true, "kinetic_energy": "Ca 61%, S 39%"}, {"frequency_cm-1": 171, "symmetry": "Ag", "relative_intensity": null, "raman_active": true, "kinetic_energy": "Ca 69%, S 31%"}, {"frequency_cm-1": 173, "symmetry": "B1u (∥ c)", "relative_intensity": 0, "raman_active": false, "kinetic_energy": "Ca 54%, S 36%"}, {"frequency_cm-1": 181, "symmetry": "B3g", "relative_intensity": null, "raman_active": true, "kinetic_energy": "Ca 73%, S 27%"}, {"frequency_cm-1": 185, "symmetry": "B2u (∥ b)", "relative_intensity": 9, "raman_active": false, "kinetic_energy": "Ca 48%, S 40%"}, {"frequency_cm-1": 189, "symmetry": "B2g", "relative_intensity": null, "raman_active": true, "kinetic_energy": "Ca 53%, S 47%"}, {"frequency_cm-1": 197, "symmetry": "B3u (∥ a)", "relative_intensity": 42, "raman_active": false, "kinetic_energy": "S 67%, Mg 30%", "motion": "stretches Mg–S"}, {"frequency_cm-1": 197, "symmetry": "B1u (∥ c)", "relative_intensity": 6, "raman_active": false, "kinetic_energy": "S 52%, Ca 34%"}, {"frequency_cm-1": 201, "symmetry": "Ag", "relative_intensity": null, "raman_active": true, "kinetic_energy": "Ca 51%, S 49%"}, {"frequency_cm-1": 219, "symmetry": "B1u (∥ c)", "relative_intensity": 100, "raman_active": false, "kinetic_energy": "S 46%, Mg 42%", "motion": "stretches Mg–S and Ca–S"}, {"frequency_cm-1": 221, "symmetry": "B3u (∥ a)", "relative_intensity": 59, "raman_active": false, "kinetic_energy": "S 68%, Ca 32%", "motion": "stretches Ca–S"}, {"frequency_cm-1": 232, "symmetry": "B2g", "relative_intensity": null, "raman_active": true, "kinetic_energy": "S 66%, Ca 34%", "motion": "stretches Ca–S"}, {"frequency_cm-1": 249, "symmetry": "B2u (∥ b)", "relative_intensity": 71, "raman_active": false, "kinetic_energy": "S 58%, Ca 42%", "motion": "stretches Ca–S"}, {"frequency_cm-1": 256, "symmetry": "Ag", "relative_intensity": null, "raman_active": true, "kinetic_energy": "S 69%, Ca 31%", "motion": "stretches Ca–S"}, {"frequency_cm-1": 259, "symmetry": "B3g", "relative_intensity": null, "raman_active": true, "kinetic_energy": "S 67%, Ca 33%", "motion": "stretches Ca–S"}, {"frequency_cm-1": 268, "symmetry": "B1u (∥ c)", "relative_intensity": 31, "raman_active": false, "kinetic_energy": "S 61%, Ca 30%", "motion": "stretches Ca–S"}, {"frequency_cm-1": 269, "symmetry": "B3u (∥ a)", "relative_intensity": 41, "raman_active": false, "kinetic_energy": "S 70%, Ca 30%", "motion": "stretches Ca–S"}, {"frequency_cm-1": 270, "symmetry": "B3g", "relative_intensity": null, "raman_active": true, "kinetic_energy": "S 72%, Ca 28%", "motion": "stretches Ca–S"}, {"frequency_cm-1": 273, "symmetry": "B2u (∥ b)", "relative_intensity": 21, "raman_active": false, "kinetic_energy": "S 74%, Ca 25%", "motion": "stretches Ca–S"}, {"frequency_cm-1": 309, "symmetry": "Ag", "relative_intensity": null, "raman_active": true, "kinetic_energy": "S 51%, Ca 49%", "motion": "stretches Ca–S"}, {"frequency_cm-1": 328, "symmetry": "B1u (∥ c)", "relative_intensity": 3, "raman_active": false, "kinetic_energy": "S 58%, Ca 23%, Mg 18%", "motion": "stretches Ca–S"}]}, "structure": {"cell": {"a": 3.95, "b": 5.636, "c": 19.79}, "sites": [["Ca", "4i", 0, 0, 0.1969], ["Ca", "4i", 0, 0, 0.4019], ["Mg", "2a", 0, 0, 0], ["S", "2d", 0.5, 0, 0.5], ["S", "4j", 0.5, 0, 0.0919], ["S", "4j", 0.5, 0, 0.2992]], "relaxed_in": "r²SCAN", "starting_structure": "a calculated one from the Alexandria database"}, "ground_state": {"method": "r²SCAN", "program": "dft", "energy_above_hull_meV_per_atom": 28, "magnetic_order": "none"}, "notes_on_the_results": {"notes": ["The Born charges, as means over directions and each element's atoms, are 2.33 for Ca, 2.39 for Mg and −2.34 for S.", "The polar mode at 41 cm⁻¹ is so soft that a small error in the forces would move it far."]}, "run_times": {"this_property": ["r²SCAN DFPT Γ-point phonons, permittivity and Born charges with their ground state (10 atoms, 40 k-points, further k-points of its own for the field's response): 26 s on 16 vCPUs (AMD EPYC).", "r²SCAN DFPT Γ-point phonons with their ground state (10 atoms, 160 k-points): 26 s on 16 vCPUs (AMD EPYC).", "Together these used 14 vCPU-minutes."]}}